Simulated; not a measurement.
{"formula": "Zn2SnO4", "space_group": "P4_122", "property": "vacancy", "of": {"defect": "O vacancy", "site": ["O", "8d", 0.0103, 0.2553, 0.756], "charge": 0}, "method": {"name": "r²SCAN supercell, relaxed in a fixed cell", "program": "dft", "known_error": "In 25 pure metals the vacancy's energy was 0.3 eV from the measured one on average and up to 1.1 eV off, and O's in twelve oxides 0.8 eV and up to 1.9; no alloy or metallic compound was checked, and of magnetic compounds only two oxides, whose O vacancies were 0.3 and 0.9 eV too high."}, "notes": ["It is in a supercell of 112 atoms that repeats every 12.2 Å.", "In the compound the chemical potential of O is at most its element's, and wherever it is lower, the vacancy costs less by as much.", "Only the neutral defect was calculated, though in a crystal with a gap a charged one may cost less.", "An element's sites are numbered in the order in which the structure lists them.", "The values leave out spin–orbit coupling.", "The remaining notes are on the crystal's structure and ground state.", "The gap of an oxide of Zn, Cd, In or tetravalent Sn in r²SCAN is often half the real one."], "structure": {"cell": {"a": 6.133, "c": 8.616}, "sites": [["Zn", "4a", 0, 0.2248, 0], ["Zn", "4c", 0.2539, 0.2539, 0.375], ["Sn", "4b", 0.5, 0.2339, 0], ["O", "8d", 0.0103, 0.2553, 0.756], ["O", "8d", 0.2574, 0.4775, 0.9901]], "relaxed_in": "r²SCAN", "starting_structure": "a calculated one from the Alexandria database"}, "values": {"formation_energy_with_its_atom_put_in_its_element_eV": 4.21, "the_same_with_no_atom_moved_eV": 4.64, "element_as": "O₂ molecules", "change_of_net_moment_muB": 0.0}, "ground_state": {"method": "r²SCAN", "program": "dft", "energy_above_hull_meV_per_atom": 8, "magnetic_order": "none"}, "notes_on_the_results": {"notes": ["Of the sites that DFT relaxed, the cheapest is O1.", "Relaxing moves the nearest atoms: 3 Zn by 0.04 to 0.17 Å outwards; 1 Sn by 0.37 Å inwards.", "The crystal's gap in r²SCAN is 2.01 eV, and the vacancy leaves 2.0 electrons in it, about 0.9 eV above the valence band.", "A learned potential (PET-OMat) gave DFT its first guesses, and found no other low minimum by pushing the atoms around this vacancy. From the undistorted crystal, DFT reached the same energy. Also relaxed: O2, 0.32 eV higher (its largest move is Zn's 0.25 Å and its highest filled level lies about 1.1 eV above the valence band)."]}, "run_times": {"this_property": ["The learned potential PET-OMat, relaxations of a supercell with a vacancy (111 atoms, 2 defect positions): 1.7 min on 16 vCPUs (Intel Xeon).", "r²SCAN relaxation in a fixed cell, 4 runs (2×2×2 k-mesh): from 4.9 min (112 atoms, 4 steps) to 8.7 min (111 atoms, 7 steps) on 16 vCPUs, summing to 30 min.", "r²SCAN single point, 9 runs (111 atoms): from 93 s (2×2×2 k-mesh) to 6.4 min (2×2×2 k-mesh, spin-polarised) on 16 vCPUs, summing to 33 min.", "r²SCAN single point, 2 runs (28 atoms): 13 s (32 k-points) and 20 s (64 k-points) on 4 vCPUs (Intel Xeon).", "Together these used 17 vCPU-hours.", "Its runs, timed or not, include those on the perfect crystal, but not any shared ones behind its element's energy."]}}